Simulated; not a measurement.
{"formula": "Pd6Cu2Zn", "space_group": "C2/m", "property": "orbital make-up of the electronic states", "method": {"name": "r²SCAN, with Löwdin's projections of the states", "program": "our DFT code", "known_error": "In our tests on 61 crystals, our DFT code and VASP agreed within 0.05 eV on a centre and 1 point on a share nine times in ten, but another choice of orbitals often changes a share by 10 to 60% of itself, and typically moves a centre by 0.1 eV, or by 0.3 for an early metal's d and 0.7 for a metal's p."}, "notes": ["Our DFT code projects the states on free atoms' orbitals, made orthogonal by Löwdin's method, and our own script averages over energy, so counts and shares are approximate.", "A shell's centre is the mean energy of the middle 80% of its filled states, over all its element's atoms, and its marks are the means around their 10% and 90% points. Its count includes its share of the bonds, so a formally empty shell has one too.", "In our tests against measurement (in arXiv:1505.05245 and arXiv:2007.11150), r²SCAN put the d states of Zn and Cd 1.6 to 3.2 eV too high.", "Energies are from the Fermi level, and states are counted down to −12 eV, or −17 for Zn 3d. A shell may have gaps between its marks, so its centre is a mean and needn't be a level. Weight in a distant band can pull a mark far out, and the centre too.", "Densities of states are of both spins, and are converged to about 5%, except beside narrow peaks and in dips. Those at the Fermi level are averaged over about 0.1 eV, so beside a steep edge they take in its tail.", "The rest of the states lies in shells that aren't named, such as most elements' outer s, or in no orbital, as between the atoms. Most metals' empty p shells aren't projected on, so their neighbours' counts and shares take in part of that weight."], "structure": {"cell": {"a": 8.28, "b": 3.922, "c": 7.997, "beta": 103.62}, "sites": [["Pd", "4i", 0.0023, 0, 0.323], ["Pd", "4i", 0.3335, 0, 0.4443], ["Pd", "4i", 0.3381, 0, 0.1036], ["Cu", "4i", 0.3268, 0, 0.774], ["Zn", "2a", 0, 0, 0]], "relaxed_in": "r²SCAN", "starting_structure": "a calculated one from the Alexandria database"}, "values": {"filled_shells": {"Pd 4d": {"electrons_per_atom": 9.4, "centre_eV": -2.56, "lower_mark_eV": -4.6, "upper_mark_eV": -0.6}, "Cu 3d": {"electrons_per_atom": 9.8, "centre_eV": -2.06, "lower_mark_eV": -3.7, "upper_mark_eV": -0.8}, "Zn 3d": {"electrons_per_atom": 10.0, "centre_eV": -6.95, "lower_mark_eV": -7.0, "upper_mark_eV": -6.2}}, "states_at_the_fermi_level_per_eV_per_atom": 0.69, "mean_states_per_eV_per_atom_in_ranges_from_the_fermi_level": {"−1.5 to 0 eV": 1.73, "−0.3 to 0 eV": 1.01, "0 to 0.3 eV": 0.47, "0 to 1.5 eV": 0.31}, "shares_at_the_fermi_level_percent": {"Pd 4d": 79, "Cu 3d": 8, "the rest": 13}, "states_at_the_fermi_level_per_eV_per_atom_of_its_element": {"Pd 4d": 0.82, "Cu 3d": 0.25, "Zn 3d": 0.006}}, "ground_state": {"method": "r²SCAN", "program": "our DFT code", "energy_above_hull_meV_per_atom": 25, "magnetic_order": "none"}, "notes_on_the_results": {"notes": ["Within 1.5 eV of the Fermi level the density of states, per eV and atom and averaged over about 0.1 eV, is highest (2.43) at the lower end of that range. Within 1.5 eV of the Fermi level it is lowest (0.22) at +0.65 eV.", "The remaining notes are on the crystal's structure and ground state.", "Another structure of this formula, one from Alexandria in space group Fmmm, lies 16 meV per atom below the crystal."]}, "run_times": {"this_property": ["Our DFT code, r²SCAN single point with density of states (9 atoms, 500 k-points, 3,249-point k-mesh for the density of states): 63 s on 16 vCPUs (Intel Xeon)."]}}